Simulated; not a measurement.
{"formula": "AgIO3", "space_group": "Pbca", "property": "relaxed structure and ground state", "method": {"name": "LDA", "program": "dft", "in_general": "The crystal is relaxed with density functional theory in a plane-wave PAW code, using LDA, the local density approximation, with spin. DFT starts from a learned potential's guess (PET-MAD or PET-OMat) where that lies near the starting structure, and from the starting structure too where the guess goes far. A few collinear magnetic orders are tried wherever a moment survives, and the relaxation keeps the starting symmetry unless such an order lowers it. All this is at 0 K, for perfectly ordered crystals, without zero-point energy, spin–orbit coupling, a Hubbard U or long-range dispersion forces.", "caveats": ["Its PAW files were made for PBE, and in tests two programs' LDA formation energies typically differed by 0.01 eV per atom, and by 0.02 in oxides."]}, "structure": {"cell": {"a": 5.309, "b": 7.17, "c": 14.753}, "sites": [["Ag", "8c", 0.2389, 0.1499, 0.2095], ["I", "8c", 0.2281, 0.6001, 0.9214], ["O", "8c", 0.0107, 0.6988, 0.4156], ["O", "8c", 0.0199, 0.5812, 0.0856], ["O", "8c", 0.1801, 0.1005, 0.8016]], "relaxed_in": "LDA", "starting_structure": "a calculated one from the Materials Project", "before_relaxation": {"space_group": "Pca2_1", "cell": {"a": 15.531, "b": 7.364, "c": 5.798}, "sites": [["Ag", "4a", 0.2039, 0.096, 0], ["Ag", "4a", 0.2084, 0.6339, 0.0308], ["I", "4a", 0.0837, 0.8596, 0.5249], ["I", "4a", 0.0894, 0.3648, 0.4359], ["O", "4a", 0.0824, 0.1827, 0.216], ["O", "4a", 0.0825, 0.5629, 0.2411], ["O", "4a", 0.0895, 0.0592, 0.7165], ["O", "4a", 0.0985, 0.6749, 0.7354], ["O", "4a", 0.1958, 0.867, 0.4099], ["O", "4a", 0.2065, 0.3626, 0.4809]]}}, "values": {"volume_Å3_per_atom": 14.04, "density_g_per_cm3": 6.69, "formation_energy_eV_per_atom": -0.496, "band_gap_eV": 2.1, "least_direct_gap_eV": 2.11, "magnetic_order": "none"}, "notes_on_the_results": {"notes": ["Relaxed AgIO₃: space group Pbca, 40 atoms in the primitive cell, 14.04 Å³ per atom, 6.69 g/cm³", "The crystal began in space group Pca2_1 with 40 atoms in the primitive cell, and ended within 0.03 Å of this higher symmetry.", "Neighbours: Ag has 6 O (4 at 2.27 to 2.30 and 2 at 2.86 to 2.95 Å) and 2 Ag at 2.91 Å [2 more O at 3.34 to 3.36 Å]. I has 3 O (1 at 1.83 and 2 at 1.85 Å) [IO₃ trigonal pyramid]. O1 has 1 I at 1.85 Å and 1 Ag at 2.30 Å (I–O–Ag 121°). O2 has 1 I at 1.85 Å and 1 Ag at 2.29 Å (I–O–Ag 126°). O3 has 1 I at 1.83 Å and 4 Ag (2 at 2.27 to 2.29 and 2 at 2.86 to 2.95 Å).", "The strongest bonds, judged by their lengths, form layers, and the shortest contact between those is I–O at 2.67 Å.", "DFT ends in this structure both from the starting structure and from a learned potential's guess.", "Formation energy: −0.496 eV per atom, from fcc Ag (space group Fm-3m), solid I₂ (space group Cmce) and O₂ molecules.", "Magnetism: no moments survive from a start with parallel spins.", "Band gap (LDA): 2.10 eV, indirect, from a point near k = (0, 0.17, 0.08) to Γ. At their nearest, the two edges' k-points lie 0.15 Å⁻¹ apart. The least direct gap is 2.11 eV, at Γ. Here k is in the reciprocal axes of the conventional cell."]}, "run_times": {"this_calculation": ["The learned potential PET-MAD, first guess at the structure, which DFT may not use (40 atoms): 17 s on 4 vCPUs (AMD EPYC).", "LDA single point, 2 runs (40 atoms, 18 k-points, spin-polarised): 69 to 74 s each on 4 vCPUs (AMD EPYC).", "LDA relaxation, 4 runs (40 atoms): from 19 s (24 k-points, 3 steps) to 60 s (18 k-points, 11 steps) on 16 vCPUs, summing to 2.3 min.", "LDA relaxation (40 atoms, 12 k-points, 7 steps): 47 s on 4 vCPUs (AMD EPYC).", "LDA single point with band energies, 2 runs (40 atoms, 24 k-points): 42 s (bands at 26 k-points) and 59 s (bands at 42 k-points) on 16 vCPUs (Intel Xeon).", "Together these used 78 vCPU-minutes."]}}